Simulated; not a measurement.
{"formula": "RbAcPd2H6", "space_group": "C2/c", "property": "Bader charges", "method": {"name": "r²SCAN, with Bader's analysis of the density", "program": "our DFT code", "known_error": "In our tests on over 100 crystals, our DFT code's and VASP's mean charges of an element differed by 0.01 e in the median, and by about 0.3 e at most, in perchlorates, where our DFT code's match a calculation with all the electrons."}, "notes": ["Sites are numbered by element in the order of the structure's list, and are given only where an element's atoms differ by 0.05 e or more.", "A Bader charge is not an oxidation state: in a salt it's usually smaller, and in an alloy it also counts how the atoms share the space.", "Our own script averages the atoms' charges, and gives any maximum of the density on a bond between two like atoms of a non-metal or metalloid to those atoms.", "The values leave out spin–orbit coupling.", "The remaining notes are on the crystal's structure and ground state.", "The gap in r²SCAN is typically 20 to 30% too narrow, by our tests."], "values": {"mean_charges_e": {"Rb": 0.81, "Ac": 2.01, "Pd": -0.21, "H": -0.4}, "charges_of_unlike_sites_e": {"H1": -0.47, "H2": -0.28, "H3": -0.45}, "mean_basin_volumes_Å3": {"Rb": 30.2, "Ac": 25.9, "Pd": 25.2, "H": 10.6}}, "structure": {"cell": {"a": 9.607, "b": 9.099, "c": 8.501, "beta": 112.79}, "sites": [["Rb", "4e", 0, 0.0755, 0.25], ["Ac", "4e", 0, 0.5593, 0.25], ["Pd", "8f", 0.1836, 0.3227, 0.0994], ["H", "8f", 0.0082, 0.3393, 0.4501], ["H", "8f", 0.1442, 0.2037, 0.9206], ["H", "8f", 0.2458, 0.4322, 0.276]], "relaxed_in": "r²SCAN", "starting_structure": "a calculated one from the Alexandria database"}, "ground_state": {"method": "r²SCAN", "program": "our DFT code", "energy_above_hull_meV_per_atom": 61, "magnetic_order": "none"}, "run_times": {"this_property": ["Our DFT code, r²SCAN single point with Bader charges (20 atoms, 147 k-points): 24 s on 16 vCPUs (Intel Xeon)."]}}